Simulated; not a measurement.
{"formula": "V3As2", "space_group": "P4/m", "property": "surface energy and work function", "of": {"face": "(1 1 0)", "termination": "half a plane of V, with 2 As at 1.10 Å beneath it as cut"}, "method": {"name": "r²SCAN on a slab", "program": "dft", "known_error": "In our r²SCAN tests on four faces of Fe and Ni, work functions were 0.25 to 1.0 eV too low, and Fe's mean surface energy matched measurement; other magnets' are untested."}, "notes": ["The slab was started in the crystal's magnetic order, and no other was tried at the face.", "The surface stress is rough: in our test on one face of a metal, it went from 0.8 to 1.9 N/m with the mesh and the thickness.", "The moments are sizes, for each element's outermost atoms, however deep those lie. Each is within a sphere whose radius is about 0.4 of its atom's shortest bond, so a change in that bond at the face changes the value by that alone.", "The cut leaves half of one plane on each side, and a face that ends in a whole plane can have very different values.", "The cut breaks 22.4 V–As (2.44 to 2.69 Å) and 17.9 V–V (3.23 to 3.32 Å) bonds per nm², for the two new faces together.", "The slab is bare and stoichiometric. A learned potential (PET-OMat) chose its cut and starting positions, from which r²SCAN relaxed it. A reconstruction may have been missed, and no other thickness was tried.", "The remaining notes are on the crystal's structure and ground state.", "r²SCAN can give a metal moments that are too large, or that the real one lacks, and can choose the wrong order.", "r²SCAN's large moments on V made several metals' volumes over 5% too large in our tests."], "structure": {"cell": {"a": 9.531, "c": 3.319}, "sites": [["V", "1a", 0, 0, 0], ["V", "1d", 0.5, 0.5, 0.5], ["V", "2e", 0, 0.5, 0], ["V", "4j", 0.3146, 0.3736, 0], ["V", "4k", 0.1022, 0.7893, 0.5], ["As", "4j", 0.0875, 0.2546, 0], ["As", "4k", 0.217, 0.548, 0.5]], "relaxed_in": "r²SCAN", "starting_structure": "a measured one from the Crystallography Open Database", "slab": {"atoms": 80, "thickness_A": 13.5, "surface_cell": {"a": 6.64, "b": 13.48, "gamma": 90.0}}}, "values": {"surface_energy_J_per_m2": 1.43, "work_function_eV": 3.52, "tensile_surface_stress_averaged_over_directions_N_per_m": -1.2, "outer_atoms_move_out_from_slab_middle_A": {"V": {"least": -0.85, "greatest": -0.22}}, "moment_within_spheres_of_topmost_atoms_μB": {"V": {"least": 1.9, "greatest": 2.34}}, "their_moment_within_spheres_in_the_crystal_μB": {"V": 1.81}}, "ground_state": {"method": "r²SCAN", "program": "dft", "energy_above_hull_meV_per_atom": 1, "magnetic_order": "ferrimagnetic"}, "notes_on_the_results": {"notes": ["Another cut of this face gives 1.41 J/m², as the mean of its two sides.", "Another cut of this face gives 1.4 J/m², as the mean of its two sides."]}, "run_times": {"this_property": ["The learned potential PET-OMat, first guess at the structure, which DFT may not use (20 atoms): 10 s on 4 vCPUs (AMD EPYC).", "The learned potential PET-OMat, screening and relaxations of candidate slabs, 3 runs (at most 96 atoms): from 45 s (1 face) to 5.0 min (11 faces) on 16 vCPUs, summing to 8.1 min.", "r²SCAN relaxation in a fixed cell, 5 runs (spin-polarised, cell with vacuum, 6 steps): from 3.9 min (40 atoms, 33 k-points) to 13 min (80 atoms, 22 k-points) on 16 vCPUs (AMD EPYC), summing to 32 min.", "r²SCAN single point, 10 runs (spin-polarised): from 65 s (20 atoms, 850 k-points) to 9.8 min (80 atoms, 51 k-points, cell with vacuum) on 16 vCPUs (AMD EPYC), summing to 36 min.", "Together these used 20 vCPU-hours.", "These runs were for 5 cuts of its faces together."]}}